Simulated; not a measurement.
{"series": "A molecule breaks one of a surface atom's bonds (the etchant: HCl; the proton's relay: none; the surface: Si(100)-(2×1), with one H on each dimer atom; the site: 1; the atom's end groups: H; the atom's bonds to the solid: 3; the strain, in %: -2; the kind of bond: one to the solid)", "what_changes": "the bond", "about": "These values are gathered from the members' own records, and the series may have further members that aren't given here. A pair of members is compared in the methods that have both. The methods disagree on it if two put it in opposite orders, each by more than any stated margin, and it's otherwise too close to tell if one is within that margin. Signs are counted likewise. A percentage is null where the mean size is within the margin. Agreement between methods doesn't show that they're right.", "quantities": [{"quantity": "the adsorption energy, in eV", "methods_and_checks": [{"for": ["to *Si (a back bond)"], "about": "Plane-wave PAW DFT on slabs in VASP 6.6.1, with no zero-point terms. A learned potential proposed the structures, r²SCAN+rVV10 converged them, and any other method is a single point on those. Where 17 saddles from the same search were set against experiments, mostly for small molecules on silicon and metals, r²SCAN+rVV10's energy from the gas was off by 0.38 eV on average (70% of their mean size), and too low in 16. Against seven measured activation energies of eliminations from silanes, halodisilanes and germanes in the gas, r²SCAN+rVV10 with zero-point terms was off by 0.18 eV on average (8%), and missed our mark on the changes between like reactions (0.28 eV off, or about 100% of their mean size). On those molecules ωB97M-V (7%) and CCSD(T) (5%) met our marks. The highest step of one atom's removal didn't predict the measured activation energies of eight whole etches of Si and SiO₂, and missed our mark. Three of those, all by halogens or their atoms, had a stage for which no path to a stable product was found, and the other five were off by 0.8 eV on average (about 80%). These checks, and any counts of repeated searches, are from calculations in our DFT code, another code. The quickest 26 of 28 steps that were searched afresh in both codes had the same sort of outcome, though in one a search found only a part of the path. Their r²SCAN+rVV10 barriers and other energies differed by a mean 0.018 eV (under 2%), and by at most 0.05 eV but for two reaction energies (0.13 and 0.28 eV), whose searches probably found different products. The other 2 weren't compared. RPBE has no dispersion term, so can put a state that dispersion binds, as it does a large adsorbed molecule, far too high. The methods' agreement is therefore also counted without it."}, {"for": ["to *SiH (a dimer bond)"], "about": "Plane-wave PAW DFT on slabs in VASP 6.6.1, with no zero-point terms. A learned potential proposed the structures, r²SCAN+rVV10 converged them, and any other method is a single point on those. Where 17 saddles from the same search were set against experiments, mostly for small molecules on silicon and metals, r²SCAN+rVV10's energy from the gas was off by 0.38 eV on average (70% of their mean size), and too low in 16. Against seven measured activation energies of eliminations from silanes, halodisilanes and germanes in the gas, r²SCAN+rVV10 with zero-point terms was off by 0.18 eV on average (8%), and missed our mark on the changes between like reactions (0.28 eV off, or about 100% of their mean size). On those molecules ωB97M-V (7%) and CCSD(T) (5%) met our marks. The highest step of one atom's removal didn't predict the measured activation energies of eight whole etches of Si and SiO₂, and missed our mark. Three of those, all by halogens or their atoms, had a stage for which no path to a stable product was found, and the other five were off by 0.8 eV on average (about 80%). These checks, and any counts of repeated searches, are from calculations in our DFT code, another code. The quickest 26 of 28 steps that were searched afresh in both codes had the same sort of outcome, though in one a search found only a part of the path. Their r²SCAN+rVV10 barriers and other energies differed by a mean 0.018 eV (under 2%), and by at most 0.05 eV but for two reaction energies (0.13 and 0.28 eV), whose searches probably found different products. The other 2 weren't compared. RPBE has no dispersion term, so can put a state that dispersion binds, as it does a large adsorbed molecule, far too high. The methods' agreement is therefore also counted without it. A value “on a cluster” is a hybrid's on the slab, corrected to the named method on a cluster that is cut from it, and so isn't independent of that hybrid's."}], "members": [{"member": "to *Si (a back bond)", "note": "Its own record lists a doubt.", "r²SCAN+rVV10": -0.15, "HSE06-D3(BJ)": -0.21, "rev-vdW-DF2": -0.17, "RPBE": 0.1}, {"member": "to *SiH (a dimer bond)", "note": "Its own record lists a doubt.", "r²SCAN+rVV10": -0.15, "CCSD(T) on a cluster": -0.15, "HSE06-D3(BJ)": -0.18, "rev-vdW-DF2": -0.15, "RPBE": 0.07, "ωB97M-V on a cluster": -0.15}], "agreement": {"margin": 0.03, "all methods but RPBE and CCSD(T) on a cluster and ωB97M-V on a cluster": {"on_each_member's_sign": {"agree": 2, "disagree": 0}, "on_each_pair's_order": {"agree": 0, "disagree": 0, "too_close_to_tell": 1}}, "all methods": {"on_each_member's_sign": {"agree": 0, "disagree": 2}, "on_each_pair's_order": {"agree": 0, "disagree": 0, "too_close_to_tell": 1}}, "HSE06-D3(BJ) against r²SCAN+rVV10": {"on_each_member's_sign": {"agree": 2, "disagree": 0}, "on_each_pair's_order": {"agree": 0, "disagree": 0, "too_close_to_tell": 1}, "mean_difference": -0.045, "mean_absolute_difference_as_percent_of_the_mean_size": 30.0, "mean_absolute_difference_in_changes_between_members_as_percent_of_their_mean_size": null}, "rev-vdW-DF2 against r²SCAN+rVV10": {"on_each_member's_sign": {"agree": 2, "disagree": 0}, "on_each_pair's_order": {"agree": 0, "disagree": 0, "too_close_to_tell": 1}, "mean_difference": -0.01, "mean_absolute_difference_as_percent_of_the_mean_size": 6.7, "mean_absolute_difference_in_changes_between_members_as_percent_of_their_mean_size": null}, "RPBE against r²SCAN+rVV10": {"on_each_member's_sign": {"agree": 0, "disagree": 2}, "on_each_pair's_order": {"agree": 0, "disagree": 0, "too_close_to_tell": 1}, "mean_difference": 0.235, "mean_absolute_difference_as_percent_of_the_mean_size": 156.7, "mean_absolute_difference_in_changes_between_members_as_percent_of_their_mean_size": null}}}, {"quantity": "the reaction energy, in eV", "methods_and_checks": [{"for": ["to *Si (a back bond)"], "about": "Plane-wave PAW DFT on slabs in VASP 6.6.1, with no zero-point terms. A learned potential proposed the structures, r²SCAN+rVV10 converged them, and any other method is a single point on those. Where 17 saddles from the same search were set against experiments, mostly for small molecules on silicon and metals, r²SCAN+rVV10's energy from the gas was off by 0.38 eV on average (70% of their mean size), and too low in 16. Against seven measured activation energies of eliminations from silanes, halodisilanes and germanes in the gas, r²SCAN+rVV10 with zero-point terms was off by 0.18 eV on average (8%), and missed our mark on the changes between like reactions (0.28 eV off, or about 100% of their mean size). On those molecules ωB97M-V (7%) and CCSD(T) (5%) met our marks. The highest step of one atom's removal didn't predict the measured activation energies of eight whole etches of Si and SiO₂, and missed our mark. Three of those, all by halogens or their atoms, had a stage for which no path to a stable product was found, and the other five were off by 0.8 eV on average (about 80%). These checks, and any counts of repeated searches, are from calculations in our DFT code, another code. The quickest 26 of 28 steps that were searched afresh in both codes had the same sort of outcome, though in one a search found only a part of the path. Their r²SCAN+rVV10 barriers and other energies differed by a mean 0.018 eV (under 2%), and by at most 0.05 eV but for two reaction energies (0.13 and 0.28 eV), whose searches probably found different products. The other 2 weren't compared. RPBE has no dispersion term, so can put a state that dispersion binds, as it does a large adsorbed molecule, far too high. The methods' agreement is therefore also counted without it."}, {"for": ["to *SiH (a dimer bond)"], "about": "Plane-wave PAW DFT on slabs in VASP 6.6.1, with no zero-point terms. A learned potential proposed the structures, r²SCAN+rVV10 converged them, and any other method is a single point on those. Where 17 saddles from the same search were set against experiments, mostly for small molecules on silicon and metals, r²SCAN+rVV10's energy from the gas was off by 0.38 eV on average (70% of their mean size), and too low in 16. Against seven measured activation energies of eliminations from silanes, halodisilanes and germanes in the gas, r²SCAN+rVV10 with zero-point terms was off by 0.18 eV on average (8%), and missed our mark on the changes between like reactions (0.28 eV off, or about 100% of their mean size). On those molecules ωB97M-V (7%) and CCSD(T) (5%) met our marks. The highest step of one atom's removal didn't predict the measured activation energies of eight whole etches of Si and SiO₂, and missed our mark. Three of those, all by halogens or their atoms, had a stage for which no path to a stable product was found, and the other five were off by 0.8 eV on average (about 80%). These checks, and any counts of repeated searches, are from calculations in our DFT code, another code. The quickest 26 of 28 steps that were searched afresh in both codes had the same sort of outcome, though in one a search found only a part of the path. Their r²SCAN+rVV10 barriers and other energies differed by a mean 0.018 eV (under 2%), and by at most 0.05 eV but for two reaction energies (0.13 and 0.28 eV), whose searches probably found different products. The other 2 weren't compared. RPBE has no dispersion term, so can put a state that dispersion binds, as it does a large adsorbed molecule, far too high. The methods' agreement is therefore also counted without it. A value “on a cluster” is a hybrid's on the slab, corrected to the named method on a cluster that is cut from it, and so isn't independent of that hybrid's."}], "members": [{"member": "to *Si (a back bond)", "note": "Its own record lists a doubt. It's to the lowest product found. The first search's product gives -0.13 eV in r²SCAN+rVV10. ", "r²SCAN+rVV10": -0.19, "HSE06-D3(BJ)": -0.15, "rev-vdW-DF2": -0.19, "RPBE": 0.27}, {"member": "to *SiH (a dimer bond)", "note": "Its own record lists a doubt.", "r²SCAN+rVV10": -0.89, "CCSD(T) on a cluster": -0.9, "HSE06-D3(BJ)": -0.88, "rev-vdW-DF2": -0.85, "RPBE": -0.35, "ωB97M-V on a cluster": -0.97}], "agreement": {"margin": 0.03, "all methods but RPBE and CCSD(T) on a cluster and ωB97M-V on a cluster": {"on_each_member's_sign": {"agree": 2, "disagree": 0}, "on_each_pair's_order": {"agree": 1, "disagree": 0}}, "all methods": {"on_each_member's_sign": {"agree": 1, "disagree": 1}, "on_each_pair's_order": {"agree": 1, "disagree": 0}}, "HSE06-D3(BJ) against r²SCAN+rVV10": {"on_each_member's_sign": {"agree": 2, "disagree": 0}, "on_each_pair's_order": {"agree": 1, "disagree": 0}, "mean_difference": 0.025, "mean_absolute_difference_as_percent_of_the_mean_size": 4.6, "mean_absolute_difference_in_changes_between_members_as_percent_of_their_mean_size": 4.3}, "rev-vdW-DF2 against r²SCAN+rVV10": {"on_each_member's_sign": {"agree": 2, "disagree": 0}, "on_each_pair's_order": {"agree": 1, "disagree": 0}, "mean_difference": 0.02, "mean_absolute_difference_as_percent_of_the_mean_size": 3.7, "mean_absolute_difference_in_changes_between_members_as_percent_of_their_mean_size": 5.7}, "RPBE against r²SCAN+rVV10": {"on_each_member's_sign": {"agree": 1, "disagree": 1}, "on_each_pair's_order": {"agree": 1, "disagree": 0}, "mean_difference": 0.5, "mean_absolute_difference_as_percent_of_the_mean_size": 92.6, "mean_absolute_difference_in_changes_between_members_as_percent_of_their_mean_size": 11.4}}}]}